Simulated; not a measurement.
{"material": "amorphous Al₆₉Ti₃₁ oxide", "nominal_atomic_percent": {"Al": 25.99, "O": 62.34, "Ti": 11.68}, "how_its_cells_were_made": "The learned potential PET-MAD-S 1.6 cooled 6 melts of about 100 atoms (starting temperature 2900 to 3600 K) at 64 to 80 K/ps, with its pressure corrected to DFT's, to 45% of their starting temperature, and then to 300 K in a few ps. VASP, in r²SCAN+rVV10 without spin, then relaxed each glass's atoms and volume at 0 K. Springs kept the hot anions from pairing. So fast a quench leaves more disorder than a real glass has, and the composition may really crystallise or unmix.", "cell": "Number 5 of 6. One cell's values scatter about the glass's.", "atoms_in_the_cell": {"Al": 26, "O": 63, "Ti": 12}, "structure": {"method": "A learned potential's quench, last relaxed in r²SCAN+rVV10 by our DFT code.", "cubic_cell_side_angstrom": 10.291, "positions_angstrom": {"Al": [[0.59, 8.92, 5.93], [9.79, 3.25, 6.63], [8.43, 2.46, 1.62], [2.87, 8.83, 7.91], [4.72, 9.62, 3.71], [2.28, 4.63, 1.36], [8.75, 0.76, 6.87], [6.08, 9.08, 8.58], [8.87, 5.39, 8.52], [0.88, 1.89, 1.61], [3.59, 7.39, 0.21], [0.65, 3.47, 9.62], [6.24, 3.79, 9.53], [6.63, 9.71, 1.5], [3.65, 5.0, 6.7], [4.55, 0.68, 6.62], [1.42, 6.18, 8.68], [1.95, 1.42, 7.34], [6.45, 3.11, 6.74], [6.9, 9.49, 5.55], [7.29, 1.34, 9.38], [0.55, 8.32, 1.36], [7.13, 4.6, 3.65], [3.2, 10.03, 1.44], [8.93, 7.69, 7.26], [9.36, 5.97, 5.21]], "O": [[5.98, 5.76, 2.86], [8.16, 2.56, 6.48], [5.16, 4.44, 7.4], [4.51, 6.54, 6.23], [7.7, 0.79, 1.97], [7.12, 7.9, 1.47], [1.7, 10.12, 8.21], [0.97, 4.55, 2.57], [1.14, 5.17, 10.2], [2.21, 8.26, 6.36], [4.88, 9.67, 1.93], [3.54, 0.6, 10.27], [6.97, 7.67, 5.6], [7.36, 7.67, 8.43], [6.67, 4.55, 5.43], [2.09, 2.96, 0.73], [2.84, 0.72, 5.94], [8.63, 5.8, 10.29], [6.3, 2.36, 8.36], [5.22, 9.88, 5.37], [8.41, 5.94, 6.73], [0.54, 10.12, 4.67], [1.98, 0.65, 2.29], [5.36, 2.13, 5.73], [4.49, 9.46, 7.81], [9.83, 9.21, 2.48], [8.34, 0.19, 5.19], [2.62, 7.46, 9.01], [2.31, 6.2, 4.41], [3.56, 5.83, 1.04], [8.34, 4.06, 2.47], [4.95, 7.74, 3.85], [6.11, 5.3, 0.35], [8.2, 6.09, 3.91], [3.78, 1.76, 7.87], [10.1, 6.71, 8.25], [8.85, 0.97, 8.7], [10.14, 8.62, 10.08], [4.69, 3.38, 0.14], [1.7, 2.48, 4.15], [6.6, 10.1, 10.0], [6.97, 9.27, 3.51], [9.85, 3.96, 8.26], [3.48, 4.04, 2.74], [7.15, 4.91, 8.38], [2.21, 5.16, 7.57], [5.9, 3.32, 3.1], [9.77, 1.75, 2.76], [9.67, 9.35, 7.24], [9.88, 3.22, 0.73], [4.11, 1.16, 3.62], [0.01, 6.74, 1.9], [2.98, 9.14, 3.94], [1.74, 2.56, 8.66], [5.22, 7.76, 9.83], [0.26, 1.67, 6.69], [0.04, 4.46, 5.35], [0.47, 0.86, 0.24], [3.37, 3.96, 5.3], [6.98, 10.08, 7.27], [2.41, 8.45, 1.14], [7.34, 2.71, 0.24], [9.91, 7.54, 5.6]], "Ti": [[2.08, 0.63, 4.2], [6.75, 7.4, 3.61], [9.66, 5.17, 1.48], [3.43, 2.21, 9.62], [3.35, 7.49, 4.94], [4.99, 4.58, 1.78], [4.47, 2.78, 4.19], [8.99, 0.16, 3.36], [0.04, 10.13, 9.2], [6.38, 5.86, 6.75], [6.94, 6.88, 10.27], [1.73, 4.27, 4.26]]}}, "density": {"method": "The volume that VASP's r²SCAN+rVV10 gave after the learned potential's quench.", "known_error": "It was 4% from the measured density (root mean square) in 45 oxide glasses and dense films.", "g_per_cm3": 3.48}, "thermal_conductivity": {"method": "Calculated by the harmonic theory of Allen and Feldman, in r²SCAN+rVV10 without spin, by our plane-wave PAW DFT code. That relaxed the cell's atoms again at its volume, to 0.003 eV/Å, and found its force constants by perturbation theory, at 500 eV and Γ. They were interpolated to 4×4×4 wavevectors, with the long-ranged forces of the Born charges. A mode's diffusivity sums its couplings to the others by the heat flux, and we gave that sum's delta function a Gaussian's standard deviation of 1.4 meV, which is four spacings of the lower half of the modes. The modes have Bose–Einstein statistics, and the structure is frozen at every temperature. Anharmonicity, the long free paths of sound waves, any electrons' heat and a film's interfaces are left out.", "known_error": "It usually reads low, and it failed its check on films. For about 55 bulk oxide glasses at room temperature, it gave a median 0.8 of the measured value, and 0.65 to 1.1 for eight in ten. About a quarter of those were measured as diffusivities, which we multiplied by our own heat capacities. For 19 oxide and nitride films the median was 0.8 too, but that range was 0.5 to 1.6, and it predicted the changes between one laboratory's films no better than assuming none. In–Zn and In–Ga–Zn oxides read 0.45 to 0.75, and no oxide of Hf or Zr could be checked. Other temperatures are nearly unchecked, and the cold values can be much lower still, as Si₃N₄'s was at 100 K.", "at_300_k_w_per_m_k": 1.47, "along_x_y_and_z_at_300_k_w_per_m_k": [1.39, 1.61, 1.42], "by_temperature_w_per_m_k": {"100 K": 0.573, "150 K": 0.906, "200 K": 1.16, "250 K": 1.34, "300 K": 1.47, "400 K": 1.64, "500 K": 1.74, "600 K": 1.8}}, "dielectric_response": {"method": "Perturbation theory in r²SCAN+rVV10 by our DFT code, on a shifted 2×2×2 mesh, with the ions' part from the harmonic modes at Γ. One soft mode can dominate that part in a cell.", "known_error": "These weren't themselves checked against measurements. In 356 oxide cells both constants were a median 2% above those of a method in VASP, whose static constant erred by about 25% against measured oxides. That one was 1.6 to 1.8 times too high for five of nine films with much La or Zr, and only 0.4 to 0.6 of the four highest measured constants, those of Nb₂O₅, SrTa₂O₆, LaLuO₃ and a bismuth borate.", "electronic_dielectric_constant": 3.76, "static_dielectric_constant": 14.5, "mean_born_charges_e": {"Al": 2.98, "O": -2.11, "Ti": 4.63}}, "run_times": ["r²SCAN+rVV10 relaxation, perturbation theory with a field and Allen–Feldman sums in our DFT code (101 atoms): 404 s on 16 vCPUs (AMD EPYC)."]}